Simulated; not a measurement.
{"series": "Core levels after adsorption of Sn(NMe2)4 on the close-packed faces of bare metals", "what_changes": "the metal", "about": "These values are gathered from the members' own records, and the series may have further members that aren't given here. A pair of members is compared in the methods that have both. The methods disagree on it if two put it in opposite orders, each by more than any stated margin, and it's otherwise too close to tell if one is within that margin. Signs are counted likewise. A percentage is null where the mean size is within the margin. Agreement between methods doesn't show that they're right.", "quantities": [{"quantity": "Sn 3d5/2 binding energy from the Fermi level, in eV", "methods_and_checks": ["Plane-wave PAW DFT in VASP 6.6.1, as the difference of total energies with and without a core hole, corrected on a surface for the hole's periodic images. Each functional takes the same structure, which r²SCAN+rVV10 in our DFT code relaxed, mostly from a learned potential's proposal. Each element's binding energies are tied to one measured line, so the functionals' agreement on their size shows little, and it's their changes between members that test them. The runs have a frozen core, and on our test molecules r²SCAN's 2p shifts of Al, Si, P and S were on average 6 to 7% larger than all-electron PySCF's, by up to 0.6 eV, and some metals' were off by as large a share or more. A small shift whose initial- and final-state parts nearly cancel can be off by a larger one. A member with unlike atoms of an element gives the sort that its note names. Unless the quantity names an element, that atom can be of another element from one member to the next, as the one that binds comes first. Outside metals each face has its own zero, its vacuum level, so a change of binding energy between faces includes that of their potentials, and spectra wouldn't show it as it stands. Members can differ in their site and coverage, and their own records have the known errors."], "members": [{"member": "bare Al(111)", "note": "3d5/2 of Sn in Sn(NMe2)4, bonded to 2 N, and to Al of the surface; its own record has a doubt; its sort is unchecked against measurements", "r²SCAN": 485.35, "RPBE": 485.28, "PBEsol": 485.24}, {"member": "bare Cu(111)", "note": "3d5/2 of Sn in Sn(NMe2)4, bonded to 4 N, and to 2 Cu of the surface; its own record has a doubt; its sort is unchecked against measurements", "r²SCAN": 485.09, "RPBE": 485.06, "PBEsol": 484.99}, {"member": "bare Mo(110)", "note": "3d5/2 of Sn in Sn(NMe2)4, bonded to 4 N, and to 2 Mo of the surface; its sort is unchecked against measurements", "r²SCAN": 485.49, "RPBE": 485.43, "PBEsol": 485.38}, {"member": "bare Ru(0001)", "note": "3d5/2 of Sn in Sn(NMe2)4, bonded to 4 N, and to 2 Ru of the surface; its own record has a doubt; its sort is unchecked against measurements", "r²SCAN": 485.17, "RPBE": 485.12, "PBEsol": 485.07}, {"member": "bare Rh(111)", "note": "3d5/2 of Sn in Sn(NMe2)4, bonded to 4 N, and to 2 Rh of the surface; its own record has a doubt; its sort is unchecked against measurements", "r²SCAN": 485.09, "RPBE": 485.05, "PBEsol": 484.99}, {"member": "bare W(110)", "note": "3d5/2 of Sn in Sn(NMe2)4, bonded to 4 N, and to 3 W of the surface; its sort is unchecked against measurements", "r²SCAN": 485.49, "RPBE": 485.44, "PBEsol": 485.39}, {"member": "bare Ir(111)", "note": "3d5/2 of Sn in Sn(NMe2)4, bonded to 4 N, and to 2 Ir of the surface; its own record has a doubt; its sort is unchecked against measurements", "r²SCAN": 485.06, "RPBE": 485.04, "PBEsol": 484.99}], "agreement": {"margin": 0.1, "all methods": {"on_each_member's_sign": {"agree": 7, "disagree": 0}, "on_each_pair's_order": {"agree": 14, "disagree": 0, "too_close_to_tell": 7}}, "RPBE against r²SCAN": {"on_each_member's_sign": {"agree": 7, "disagree": 0}, "on_each_pair's_order": {"agree": 14, "disagree": 0, "too_close_to_tell": 7}, "mean_difference": -0.0457, "mean_absolute_difference_as_percent_of_the_mean_size": 0.0, "mean_absolute_difference_in_changes_between_members_as_percent_of_their_mean_size": 9.4}, "PBEsol against r²SCAN": {"on_each_member's_sign": {"agree": 7, "disagree": 0}, "on_each_pair's_order": {"agree": 14, "disagree": 0, "too_close_to_tell": 7}, "mean_difference": -0.0986, "mean_absolute_difference_as_percent_of_the_mean_size": 0.0, "mean_absolute_difference_in_changes_between_members_as_percent_of_their_mean_size": 6.0}}}, {"quantity": "shift from free Sn(NMe2)4's Sn bonded to 4 N, in eV", "methods_and_checks": ["Plane-wave PAW DFT in VASP 6.6.1, as the difference of total energies with and without a core hole, corrected on a surface for the hole's periodic images. Each functional takes the same structure, which r²SCAN+rVV10 in our DFT code relaxed, mostly from a learned potential's proposal. Each element's binding energies are tied to one measured line, so the functionals' agreement on their size shows little, and it's their changes between members that test them. The runs have a frozen core, and on our test molecules r²SCAN's 2p shifts of Al, Si, P and S were on average 6 to 7% larger than all-electron PySCF's, by up to 0.6 eV, and some metals' were off by as large a share or more. A small shift whose initial- and final-state parts nearly cancel can be off by a larger one. A member with unlike atoms of an element gives the sort that its note names. Unless the quantity names an element, that atom can be of another element from one member to the next, as the one that binds comes first. Outside metals each face has its own zero, its vacuum level, so a change of binding energy between faces includes that of their potentials, and spectra wouldn't show it as it stands. Members can differ in their site and coverage, and their own records have the known errors."], "members": [{"member": "bare Al(111)", "note": "3d5/2 of Sn in Sn(NMe2)4, bonded to 2 N, and to Al of the surface; counted from free Sn(NMe2)4's Sn bonded to 4 N; its own record has a doubt; its sort is unchecked against measurements", "r²SCAN": -2.06, "RPBE": -2.08, "PBEsol": -1.99}, {"member": "bare Cu(111)", "note": "3d5/2 of Sn in Sn(NMe2)4, bonded to 4 N, and to 2 Cu of the surface; counted from free Sn(NMe2)4's Sn bonded to 4 N; its own record has a doubt; its sort is unchecked against measurements", "r²SCAN": -1.54, "RPBE": -1.66, "PBEsol": -1.41}, {"member": "bare Mo(110)", "note": "3d5/2 of Sn in Sn(NMe2)4, bonded to 4 N, and to 2 Mo of the surface; counted from free Sn(NMe2)4's Sn bonded to 4 N; its sort is unchecked against measurements", "r²SCAN": -1.35, "RPBE": -1.45, "PBEsol": -1.21}, {"member": "bare Ru(0001)", "note": "3d5/2 of Sn in Sn(NMe2)4, bonded to 4 N, and to 2 Ru of the surface; counted from free Sn(NMe2)4's Sn bonded to 4 N; its own record has a doubt; its sort is unchecked against measurements", "r²SCAN": -1.26, "RPBE": -1.34, "PBEsol": -1.09}, {"member": "bare Rh(111)", "note": "3d5/2 of Sn in Sn(NMe2)4, bonded to 4 N, and to 2 Rh of the surface; counted from free Sn(NMe2)4's Sn bonded to 4 N; its own record has a doubt; its sort is unchecked against measurements", "r²SCAN": -1.25, "RPBE": -1.31, "PBEsol": -1.05}, {"member": "bare W(110)", "note": "3d5/2 of Sn in Sn(NMe2)4, bonded to 4 N, and to 3 W of the surface; counted from free Sn(NMe2)4's Sn bonded to 4 N; its sort is unchecked against measurements", "r²SCAN": -1.07, "RPBE": -1.2, "PBEsol": -1.03}, {"member": "bare Ir(111)", "note": "3d5/2 of Sn in Sn(NMe2)4, bonded to 4 N, and to 2 Ir of the surface; counted from free Sn(NMe2)4's Sn bonded to 4 N; its own record has a doubt; its sort is unchecked against measurements", "r²SCAN": -0.85, "RPBE": -0.93, "PBEsol": -0.7}], "agreement": {"margin": 0.1, "all methods": {"on_each_member's_sign": {"agree": 7, "disagree": 0}, "on_each_pair's_order": {"agree": 16, "disagree": 0, "too_close_to_tell": 5}}, "RPBE against r²SCAN": {"on_each_member's_sign": {"agree": 7, "disagree": 0}, "on_each_pair's_order": {"agree": 18, "disagree": 0, "too_close_to_tell": 3}, "mean_difference": -0.0843, "mean_absolute_difference_as_percent_of_the_mean_size": 6.3, "mean_absolute_difference_in_changes_between_members_as_percent_of_their_mean_size": 10.1}, "PBEsol against r²SCAN": {"on_each_member's_sign": {"agree": 7, "disagree": 0}, "on_each_pair's_order": {"agree": 16, "disagree": 0, "too_close_to_tell": 5}, "mean_difference": 0.129, "mean_absolute_difference_as_percent_of_the_mean_size": 9.6, "mean_absolute_difference_in_changes_between_members_as_percent_of_their_mean_size": 15.0}}}, {"quantity": "N 1s binding energy from the Fermi level, in eV", "methods_and_checks": ["Plane-wave PAW DFT in VASP 6.6.1, as the difference of total energies with and without a core hole, corrected on a surface for the hole's periodic images. Each functional takes the same structure, which r²SCAN+rVV10 in our DFT code relaxed, mostly from a learned potential's proposal. Each element's binding energies are tied to one measured line, so the functionals' agreement on their size shows little, and it's their changes between members that test them. The runs have a frozen core, and on our test molecules r²SCAN's 2p shifts of Al, Si, P and S were on average 6 to 7% larger than all-electron PySCF's, by up to 0.6 eV, and some metals' were off by as large a share or more. A small shift whose initial- and final-state parts nearly cancel can be off by a larger one. A member with unlike atoms of an element gives the sort that its note names. Unless the quantity names an element, that atom can be of another element from one member to the next, as the one that binds comes first. Outside metals each face has its own zero, its vacuum level, so a change of binding energy between faces includes that of their potentials, and spectra wouldn't show it as it stands. Members can differ in their site and coverage, and their own records have the known errors."], "members": [{"member": "bare Al(111)", "note": "1s of N in Sn(NMe2)4, bonded to 2 C, and to Al of the surface; its own record has a doubt; its sort is unchecked against measurements", "r²SCAN": 397.98, "RPBE": 397.99, "PBEsol": 398.16}, {"member": "bare Cu(111)", "note": "1s of N in Sn(NMe2)4, bonded to 2 C and Sn, and to Cu of the surface; its own record has a doubt; its sort is unchecked against measurements", "r²SCAN": 397.16, "RPBE": 397.25, "PBEsol": 397.4}, {"member": "bare Mo(110)", "note": "1s of N in Sn(NMe2)4, bonded to 2 C and Sn, and to Mo of the surface; its sort is unchecked against measurements", "r²SCAN": 398.04, "RPBE": 398.07, "PBEsol": 398.22}, {"member": "bare Ru(0001)", "note": "1s of N in Sn(NMe2)4, bonded to 2 C and Sn, and to Ru of the surface; its own record has a doubt; its sort is unchecked against measurements", "r²SCAN": 397.59, "RPBE": 397.65, "PBEsol": 397.81}, {"member": "bare Rh(111)", "note": "1s of N in Sn(NMe2)4, bonded to 2 C and Sn, and to Rh of the surface; its own record has a doubt; its sort is unchecked against measurements", "r²SCAN": 397.56, "RPBE": 397.62, "PBEsol": 397.79}, {"member": "bare W(110)", "note": "1s of N in Sn(NMe2)4, bonded to 2 C and Sn, and to W of the surface; its sort is unchecked against measurements", "r²SCAN": 398.07, "RPBE": 398.12, "PBEsol": 398.27}, {"member": "bare Ir(111)", "note": "1s of N in Sn(NMe2)4, bonded to 2 C and Sn, and to Ir of the surface; its own record has a doubt; its sort is unchecked against measurements", "r²SCAN": 397.68, "RPBE": 397.77, "PBEsol": 397.95}], "agreement": {"margin": 0.1, "all methods": {"on_each_member's_sign": {"agree": 7, "disagree": 0}, "on_each_pair's_order": {"agree": 16, "disagree": 0, "too_close_to_tell": 5}}, "RPBE against r²SCAN": {"on_each_member's_sign": {"agree": 7, "disagree": 0}, "on_each_pair's_order": {"agree": 16, "disagree": 0, "too_close_to_tell": 5}, "mean_difference": 0.0557, "mean_absolute_difference_as_percent_of_the_mean_size": 0.0, "mean_absolute_difference_in_changes_between_members_as_percent_of_their_mean_size": 9.1}, "PBEsol against r²SCAN": {"on_each_member's_sign": {"agree": 7, "disagree": 0}, "on_each_pair's_order": {"agree": 16, "disagree": 0, "too_close_to_tell": 5}, "mean_difference": 0.217, "mean_absolute_difference_as_percent_of_the_mean_size": 0.1, "mean_absolute_difference_in_changes_between_members_as_percent_of_their_mean_size": 10.3}}}, {"quantity": "shift from free Sn(NMe2)4's N bonded to 2 C and Sn, in eV", "methods_and_checks": ["Plane-wave PAW DFT in VASP 6.6.1, as the difference of total energies with and without a core hole, corrected on a surface for the hole's periodic images. Each functional takes the same structure, which r²SCAN+rVV10 in our DFT code relaxed, mostly from a learned potential's proposal. Each element's binding energies are tied to one measured line, so the functionals' agreement on their size shows little, and it's their changes between members that test them. The runs have a frozen core, and on our test molecules r²SCAN's 2p shifts of Al, Si, P and S were on average 6 to 7% larger than all-electron PySCF's, by up to 0.6 eV, and some metals' were off by as large a share or more. A small shift whose initial- and final-state parts nearly cancel can be off by a larger one. A member with unlike atoms of an element gives the sort that its note names. Unless the quantity names an element, that atom can be of another element from one member to the next, as the one that binds comes first. Outside metals each face has its own zero, its vacuum level, so a change of binding energy between faces includes that of their potentials, and spectra wouldn't show it as it stands. Members can differ in their site and coverage, and their own records have the known errors."], "members": [{"member": "bare Al(111)", "note": "1s of N in Sn(NMe2)4, bonded to 2 C, and to Al of the surface; counted from free Sn(NMe2)4's N bonded to 2 C and Sn; its own record has a doubt; its sort is unchecked against measurements", "r²SCAN": -1.33, "RPBE": -1.36, "PBEsol": -1.29}, {"member": "bare Cu(111)", "note": "1s of N in Sn(NMe2)4, bonded to 2 C and Sn, and to Cu of the surface; counted from free Sn(NMe2)4's N bonded to 2 C and Sn; its own record has a doubt; its sort is unchecked against measurements", "r²SCAN": -1.36, "RPBE": -1.46, "PBEsol": -1.23}, {"member": "bare Mo(110)", "note": "1s of N in Sn(NMe2)4, bonded to 2 C and Sn, and to Mo of the surface; counted from free Sn(NMe2)4's N bonded to 2 C and Sn; its sort is unchecked against measurements", "r²SCAN": -0.7, "RPBE": -0.8, "PBEsol": -0.59}, {"member": "bare Ru(0001)", "note": "1s of N in Sn(NMe2)4, bonded to 2 C and Sn, and to Ru of the surface; counted from free Sn(NMe2)4's N bonded to 2 C and Sn; its own record has a doubt; its sort is unchecked against measurements", "r²SCAN": -0.74, "RPBE": -0.81, "PBEsol": -0.56}, {"member": "bare Rh(111)", "note": "1s of N in Sn(NMe2)4, bonded to 2 C and Sn, and to Rh of the surface; counted from free Sn(NMe2)4's N bonded to 2 C and Sn; its own record has a doubt; its sort is unchecked against measurements", "r²SCAN": -0.68, "RPBE": -0.73, "PBEsol": -0.47}, {"member": "bare W(110)", "note": "1s of N in Sn(NMe2)4, bonded to 2 C and Sn, and to W of the surface; counted from free Sn(NMe2)4's N bonded to 2 C and Sn; its sort is unchecked against measurements", "r²SCAN": -0.39, "RPBE": -0.51, "PBEsol": -0.36}, {"member": "bare Ir(111)", "note": "1s of N in Sn(NMe2)4, bonded to 2 C and Sn, and to Ir of the surface; counted from free Sn(NMe2)4's N bonded to 2 C and Sn; its own record has a doubt; its sort is unchecked against measurements", "r²SCAN": -0.13, "RPBE": -0.19, "PBEsol": 0.05}], "agreement": {"margin": 0.1, "all methods": {"on_each_member's_sign": {"agree": 6, "disagree": 0, "too_close_to_tell": 1}, "on_each_pair's_order": {"agree": 17, "disagree": 0, "too_close_to_tell": 4}}, "RPBE against r²SCAN": {"on_each_member's_sign": {"agree": 7, "disagree": 0}, "on_each_pair's_order": {"agree": 17, "disagree": 0, "too_close_to_tell": 4}, "mean_difference": -0.0757, "mean_absolute_difference_as_percent_of_the_mean_size": 9.9, "mean_absolute_difference_in_changes_between_members_as_percent_of_their_mean_size": 7.3}, "PBEsol against r²SCAN": {"on_each_member's_sign": {"agree": 6, "disagree": 0, "too_close_to_tell": 1}, "on_each_pair's_order": {"agree": 17, "disagree": 0, "too_close_to_tell": 4}, "mean_difference": 0.126, "mean_absolute_difference_as_percent_of_the_mean_size": 16.5, "mean_absolute_difference_in_changes_between_members_as_percent_of_their_mean_size": 15.8}}}, {"quantity": "C 1s binding energy from the Fermi level, in eV", "methods_and_checks": ["Plane-wave PAW DFT in VASP 6.6.1, as the difference of total energies with and without a core hole, corrected on a surface for the hole's periodic images. Each functional takes the same structure, which r²SCAN+rVV10 in our DFT code relaxed, mostly from a learned potential's proposal. Each element's binding energies are tied to one measured line, so the functionals' agreement on their size shows little, and it's their changes between members that test them. The runs have a frozen core, and on our test molecules r²SCAN's 2p shifts of Al, Si, P and S were on average 6 to 7% larger than all-electron PySCF's, by up to 0.6 eV, and some metals' were off by as large a share or more. A small shift whose initial- and final-state parts nearly cancel can be off by a larger one. A member with unlike atoms of an element gives the sort that its note names. Unless the quantity names an element, that atom can be of another element from one member to the next, as the one that binds comes first. Outside metals each face has its own zero, its vacuum level, so a change of binding energy between faces includes that of their potentials, and spectra wouldn't show it as it stands. Members can differ in their site and coverage, and their own records have the known errors."], "members": [{"member": "bare Al(111)", "note": "1s of C in Sn(NMe2)4, bonded to 3 H and N; only 4 of the 8 such atoms; its own record has a doubt; its sort is unchecked against measurements", "r²SCAN": 285.38, "RPBE": 285.36, "PBEsol": 285.35}, {"member": "bare Cu(111)", "note": "1s of C in Sn(NMe2)4, bonded to 3 H and N; its own record has a doubt; its sort is unchecked against measurements", "r²SCAN": 285.18, "RPBE": 285.21, "PBEsol": 285.18}, {"member": "bare Mo(110)", "note": "1s of C in Sn(NMe2)4, bonded to 3 H and N; the mean of 4 at 285.64 and 4 at 285.32 in r²SCAN; its own record has a doubt; its sort is unchecked against measurements. With a hole in every cell the work function is under 2 eV, so the species probably draws too many electrons.", "r²SCAN": 285.48, "RPBE": 285.44, "PBEsol": 285.4}, {"member": "bare Ru(0001)", "note": "1s of C in Sn(NMe2)4, bonded to 3 H and N; the mean of 4 at 284.76 and 4 at 284.82 in r²SCAN; its own record has a doubt; its sort is unchecked against measurements", "r²SCAN": 284.79, "RPBE": 284.77, "PBEsol": 284.73}, {"member": "bare Rh(111)", "note": "1s of C in Sn(NMe2)4, bonded to 3 H and N; its own record has a doubt; its sort is unchecked against measurements. With a hole in every cell the work function is under 2 eV, so the species probably draws too many electrons.", "r²SCAN": 285.17, "RPBE": 285.18, "PBEsol": 285.15}, {"member": "bare W(110)", "note": "1s of C in Sn(NMe2)4, bonded to 3 H and N; the mean of 4 at 285.04 and 4 at 285.21 in r²SCAN; its sort is unchecked against measurements", "r²SCAN": 285.13, "RPBE": 285.12, "PBEsol": 285.09}, {"member": "bare Ir(111)", "note": "1s of C in Sn(NMe2)4, bonded to 3 H and N; its own record has a doubt; its sort is unchecked against measurements", "r²SCAN": 285.0, "RPBE": 285.05, "PBEsol": 285.05}], "agreement": {"margin": 0.1, "all methods": {"on_each_member's_sign": {"agree": 7, "disagree": 0}, "on_each_pair's_order": {"agree": 15, "disagree": 0, "too_close_to_tell": 6}}, "RPBE against r²SCAN": {"on_each_member's_sign": {"agree": 7, "disagree": 0}, "on_each_pair's_order": {"agree": 16, "disagree": 0, "too_close_to_tell": 5}, "mean_difference": 0.0, "mean_absolute_difference_as_percent_of_the_mean_size": 0.0, "mean_absolute_difference_in_changes_between_members_as_percent_of_their_mean_size": 13.9}, "PBEsol against r²SCAN": {"on_each_member's_sign": {"agree": 7, "disagree": 0}, "on_each_pair's_order": {"agree": 15, "disagree": 0, "too_close_to_tell": 6}, "mean_difference": -0.0257, "mean_absolute_difference_as_percent_of_the_mean_size": 0.0, "mean_absolute_difference_in_changes_between_members_as_percent_of_their_mean_size": 18.4}}}, {"quantity": "shift from free Sn(NMe2)4's C bonded to 3 H and N, in eV", "methods_and_checks": ["Plane-wave PAW DFT in VASP 6.6.1, as the difference of total energies with and without a core hole, corrected on a surface for the hole's periodic images. Each functional takes the same structure, which r²SCAN+rVV10 in our DFT code relaxed, mostly from a learned potential's proposal. Each element's binding energies are tied to one measured line, so the functionals' agreement on their size shows little, and it's their changes between members that test them. The runs have a frozen core, and on our test molecules r²SCAN's 2p shifts of Al, Si, P and S were on average 6 to 7% larger than all-electron PySCF's, by up to 0.6 eV, and some metals' were off by as large a share or more. A small shift whose initial- and final-state parts nearly cancel can be off by a larger one. A member with unlike atoms of an element gives the sort that its note names. Unless the quantity names an element, that atom can be of another element from one member to the next, as the one that binds comes first. Outside metals each face has its own zero, its vacuum level, so a change of binding energy between faces includes that of their potentials, and spectra wouldn't show it as it stands. Members can differ in their site and coverage, and their own records have the known errors."], "members": [{"member": "bare Al(111)", "note": "1s of C in Sn(NMe2)4, bonded to 3 H and N; only 4 of the 8 such atoms; counted from free Sn(NMe2)4's C bonded to 3 H and N; its own record has a doubt; its sort is unchecked against measurements", "r²SCAN": -1.52, "RPBE": -1.56, "PBEsol": -1.49}, {"member": "bare Cu(111)", "note": "1s of C in Sn(NMe2)4, bonded to 3 H and N; counted from free Sn(NMe2)4's C bonded to 3 H and N; its own record has a doubt; its sort is unchecked against measurements", "r²SCAN": -0.94, "RPBE": -1.06, "PBEsol": -0.84}, {"member": "bare Mo(110)", "note": "1s of C in Sn(NMe2)4, bonded to 3 H and N; the mean of 4 at -0.69 and 4 at -1.01 in r²SCAN; counted from free Sn(NMe2)4's C bonded to 3 H and N; its own record has a doubt; its sort is unchecked against measurements. With a hole in every cell the work function is under 2 eV, so the species probably draws too many electrons.", "r²SCAN": -0.85, "RPBE": -1.0, "PBEsol": -0.8}, {"member": "bare Ru(0001)", "note": "1s of C in Sn(NMe2)4, bonded to 3 H and N; the mean of 4 at -1.16 and 4 at -1.09 in r²SCAN; counted from free Sn(NMe2)4's C bonded to 3 H and N; its own record has a doubt; its sort is unchecked against measurements", "r²SCAN": -1.13, "RPBE": -1.25, "PBEsol": -1.04}, {"member": "bare Rh(111)", "note": "1s of C in Sn(NMe2)4, bonded to 3 H and N; counted from free Sn(NMe2)4's C bonded to 3 H and N; its own record has a doubt; its sort is unchecked against measurements. With a hole in every cell the work function is under 2 eV, so the species probably draws too many electrons.", "r²SCAN": -0.66, "RPBE": -0.74, "PBEsol": -0.5}, {"member": "bare W(110)", "note": "1s of C in Sn(NMe2)4, bonded to 3 H and N; the mean of 4 at -1.01 and 4 at -0.84 in r²SCAN; counted from free Sn(NMe2)4's C bonded to 3 H and N; its sort is unchecked against measurements", "r²SCAN": -0.92, "RPBE": -1.09, "PBEsol": -0.94}, {"member": "bare Ir(111)", "note": "1s of C in Sn(NMe2)4, bonded to 3 H and N; counted from free Sn(NMe2)4's C bonded to 3 H and N; its own record has a doubt; its sort is unchecked against measurements", "r²SCAN": -0.4, "RPBE": -0.48, "PBEsol": -0.25}], "agreement": {"margin": 0.1, "all methods": {"on_each_member's_sign": {"agree": 7, "disagree": 0}, "on_each_pair's_order": {"agree": 17, "disagree": 0, "too_close_to_tell": 4}}, "RPBE against r²SCAN": {"on_each_member's_sign": {"agree": 7, "disagree": 0}, "on_each_pair's_order": {"agree": 18, "disagree": 0, "too_close_to_tell": 3}, "mean_difference": -0.109, "mean_absolute_difference_as_percent_of_the_mean_size": 11.8, "mean_absolute_difference_in_changes_between_members_as_percent_of_their_mean_size": 13.0}, "PBEsol against r²SCAN": {"on_each_member's_sign": {"agree": 7, "disagree": 0}, "on_each_pair's_order": {"agree": 17, "disagree": 0, "too_close_to_tell": 4}, "mean_difference": 0.08, "mean_absolute_difference_as_percent_of_the_mean_size": 9.3, "mean_absolute_difference_in_changes_between_members_as_percent_of_their_mean_size": 18.9}}}, {"quantity": "shift from the substrate's own line, of a surface atom that the species has changed, in eV", "methods_and_checks": ["Plane-wave PAW DFT in VASP 6.6.1, as the difference of total energies with and without a core hole, corrected on a surface for the hole's periodic images. Each functional takes the same structure, which r²SCAN+rVV10 in our DFT code relaxed, mostly from a learned potential's proposal. Each element's binding energies are tied to one measured line, so the functionals' agreement on their size shows little, and it's their changes between members that test them. The runs have a frozen core, and on our test molecules r²SCAN's 2p shifts of Al, Si, P and S were on average 6 to 7% larger than all-electron PySCF's, by up to 0.6 eV, and some metals' were off by as large a share or more. A small shift whose initial- and final-state parts nearly cancel can be off by a larger one. A member with unlike atoms of an element gives the sort that its note names. Unless the quantity names an element, that atom can be of another element from one member to the next, as the one that binds comes first. Outside metals each face has its own zero, its vacuum level, so a change of binding energy between faces includes that of their potentials, and spectra wouldn't show it as it stands. Members can differ in their site and coverage, and their own records have the known errors."], "members": [{"member": "bare Al(111)", "note": "2p3/2 of surface Al bonded to 6 Al, and to N of the species; its own record has a doubt; its sort is unchecked against measurements", "r²SCAN": 0.14, "RPBE": 0.18, "PBEsol": 0.17}, {"member": "bare Cu(111)", "note": "2p3/2 of surface Cu bonded to 9 Cu, and to N of the species; its own record has a doubt; its sort is unchecked against measurements", "r²SCAN": -0.32, "RPBE": -0.31, "PBEsol": -0.3}, {"member": "bare Mo(110)", "note": "3d5/2 of surface Mo bonded to 10 Mo, and to N and Sn of the species; its sort is unchecked against measurements", "r²SCAN": -0.04, "RPBE": -0.06, "PBEsol": -0.05}, {"member": "bare Ru(0001)", "note": "3d5/2 of surface Ru bonded to 9 Ru, and to N of the species; its own record has a doubt; its sort is unchecked against measurements", "r²SCAN": -0.14, "RPBE": -0.13, "PBEsol": -0.11}, {"member": "bare Rh(111)", "note": "3d5/2 of surface Rh bonded to 9 Rh, and to N of the species; its own record has a doubt; its sort is unchecked against measurements", "r²SCAN": 0.03, "RPBE": -0.02, "PBEsol": -0.02}, {"member": "bare W(110)", "note": "4f7/2 of surface W bonded to 10 W, and to N and Sn of the species; its sort is unchecked against measurements", "r²SCAN": -0.04, "RPBE": -0.05, "PBEsol": -0.04}, {"member": "bare Ir(111)", "note": "4f7/2 of surface Ir bonded to 9 Ir, and to N of the species; its own record has a doubt; its sort is unchecked against measurements", "r²SCAN": -0.12, "RPBE": -0.12, "PBEsol": -0.11}], "agreement": {"margin": 0.1, "all methods": {"on_each_member's_sign": {"agree": 4, "disagree": 0, "too_close_to_tell": 3}, "on_each_pair's_order": {"agree": 11, "disagree": 0, "too_close_to_tell": 10}}, "RPBE against r²SCAN": {"on_each_member's_sign": {"agree": 4, "disagree": 0, "too_close_to_tell": 3}, "on_each_pair's_order": {"agree": 12, "disagree": 0, "too_close_to_tell": 9}, "mean_difference": -0.00286, "mean_absolute_difference_as_percent_of_the_mean_size": 16.9, "mean_absolute_difference_in_changes_between_members_as_percent_of_their_mean_size": 19.4}, "PBEsol against r²SCAN": {"on_each_member's_sign": {"agree": 4, "disagree": 0, "too_close_to_tell": 3}, "on_each_pair's_order": {"agree": 11, "disagree": 0, "too_close_to_tell": 10}, "mean_difference": 0.00429, "mean_absolute_difference_as_percent_of_the_mean_size": 18.1, "mean_absolute_difference_in_changes_between_members_as_percent_of_their_mean_size": 18.9}}}]}